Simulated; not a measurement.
{"formula": "MnFe2I6Br2", "space_group": "P-3", "property": "one free layer's structure and bands, and the energy to peel it off the crystal", "method": {"name": "r²SCAN+U+rVV10 (U = 1.7 eV on Mn and 2.5 eV on Fe), with HSE06 for the gap that is marked so", "program": "dft", "known_error": "Layers with moments or a Hubbard U are all but untested against measurement, and in our tests of r²SCAN+rVV10 on others its exfoliation energies lay within the wide scatter of measurements for three crystals and 35% under the one measurement for a fourth, the gaps of 11 monolayers were on average a fifth narrower than tunnelling spectra give on a substrate (which itself narrows them), and the ionisation energies of three dichalcogenides were within 0.15 eV of the usual values on a substrate, so that with the narrow gaps their affinities came out 0.4 to 0.6 eV too large, while wide-gap BN's ionisation energy was 1.5 eV too small. Those tests were all without HSE06."}, "notes": ["The layer's gap and levels depend on the Hubbard U, and on the program: in our tests on three such layers, two programs' gaps differed by 0.03 to 0.5 eV.", "The layer's other figures leave out spin–orbit coupling.", "The free layer keeps the order of spins that it has within the crystal, though the crystal as a whole is antiferromagnetic, and no other was tried.", "The shortest contact between the crystal's layers is I–Br.", "The layer was relaxed with about 14 Å of vacuum between its images, keeping its symmetry, and wasn't tested for distortions or unstable vibrations. Its cell is converged to about 0.3% by its stress, with any steps made between relaxations in fixed cells.", "The space group and the ground state are the bulk crystal's, as are the sizes of the errors in the later notes, though their warnings about the method hold for the layer too.", "The remaining notes are on the crystal's structure and ground state.", "In our tests on five chlorides and bromides, the gap in r²SCAN with a U was up to 1.5 eV too narrow.", "With spin–orbit coupling a gap in r²SCAN+U+rVV10 is usually too narrow, so it needn't be nearer the real one than the gap without.", "r²SCAN+U+rVV10 can choose the wrong magnetic order, or give one to a crystal that really has none."], "caution": "Some of these results are doubtful; see the notes after them.", "values": {"exfoliation_energy_meV_per_Å2": 11.1, "exfoliation_energy_meV_per_atom": 45, "layer_band_gap_eV": 1.38, "layer_gap_is_direct": false, "layer_least_direct_gap_within_one_spin_eV": 1.57, "layer_valence_top_at": "Γ", "layer_conduction_bottom_at": "M", "layer_band_gap_hse06_eV": 1.99, "layer_band_gap_with_spin_orbit_eV": 1.04, "layer_ionisation_energy_eV": 7.05, "layer_electron_affinity_eV": 5.67, "layer_magnetic_order": "ferrimagnetic", "layer_net_moment_μB_per_formula_unit": 5.0, "layer_thickness_between_outermost_nuclei_Å": 9.64, "layer_strain_when_freed_percent": 0.0, "layer_spacing_in_the_crystal_Å": 9.73, "shortest_contact_between_layers_Å": 3.98}, "structure": {"free_layer": {"layer_group_in_its_standard_setting": "p-3", "cell": {"a": 7.145, "b": 7.145, "gamma": 120.0}, "columns": ["element", "x", "y", "height_Å", "moment_within_its_sphere_μB"], "atoms": [["Mn", 0.0, 0.0, 0.0, 4.55], ["Fe", 0.3333, 0.6667, -2.539, -3.75], ["Fe", 0.6667, 0.3333, 2.539, -3.75], ["I", 0.3324, 0.3226, -1.706, -0.1], ["I", 0.6774, 0.0099, -1.706, -0.1], ["I", 0.9901, 0.6676, -1.706, -0.1], ["I", 0.0099, 0.3324, 1.706, -0.1], ["I", 0.3226, 0.9901, 1.706, -0.1], ["I", 0.6676, 0.6774, 1.706, -0.1], ["Br", 0.3333, 0.6667, -4.819, -0.18], ["Br", 0.6667, 0.3333, 4.819, -0.18]], "relaxed_in": "r²SCAN+U+rVV10 (U = 1.7 eV on Mn and 2.5 eV on Fe)"}, "bulk_crystal": {"cell": {"a": 7.145, "c": 9.732}, "sites": [["Mn", "1a", 0, 0, 0], ["Fe", "2d", "1/3", "2/3", 0.2596], ["I", "6g", -0.0094, 0.3224, 0.175], ["Br", "2d", "1/3", "2/3", 0.4946]], "relaxed_in": "r²SCAN+U+rVV10 (U = 1.7 eV on Mn and 2.5 eV on Fe)", "starting_structure": "a calculated one from the Alexandria database"}}, "ground_state": {"method": "r²SCAN+U+rVV10", "program": "dft", "energy_above_hull_meV_per_atom": 137, "magnetic_order": "antiferromagnetic"}, "notes_on_the_results": {"notes": ["The edges of the layer's gap belong to opposite spins.", "Where the edges lie is less sure than the gap, since other valleys may come close.", "In HSE06, by the DFT code, at the same positions and without spin–orbit coupling, the layer's gap is 1.99 eV. The crystal's gap in HSE06 is 1.98 eV.", "In the DFT code's r²SCAN+U+rVV10, the layer's gap is 1.04 eV with spin–orbit coupling and 1.38 eV without. The run with the coupling was started with the spins along the layer's normal.", "The remaining notes are on the crystal's structure and ground state.", "The ground state's band edges weren't searched for again with spin–orbit coupling, so its gap with that may be too wide."]}, "run_times": {"this_property": ["r²SCAN+U+rVV10 single point, 5 runs (22 atoms, 32 k-points, spin-polarised): 16 s to 2.0 min each on 16 vCPUs (Intel Xeon), summing to 5.4 min.", "r²SCAN+U+rVV10 single point, 2 runs (11 atoms, 16 k-points, spin-polarised, cell with vacuum): 36 to 42 s each on 4 vCPUs (Intel Xeon).", "r²SCAN+U+rVV10 relaxation in a fixed cell (11 atoms, 16 k-points, spin-polarised, cell with vacuum, 6 steps): 32 s on 16 vCPUs (Intel Xeon).", "r²SCAN+U+rVV10 single point with band energies, 5 runs (11 atoms, spin-polarised, cell with vacuum): from 25 s (9 k-points, bands at 14 k-points) to 1.8 min (16 k-points, bands at 38 k-points) on 16 vCPUs, summing to 5.1 min.", "HSE06 single point with band energies, 2 runs (9 k-points, bands at 3 k-points, spin-polarised): 82 s (11 atoms, cell with vacuum) and 1.9 min (22 atoms) on 32 vCPUs (Intel Xeon).", "r²SCAN+U+rVV10+SOC single point with band energies, 2 runs (11 atoms, 9 k-points, cell with vacuum): 35 s (with a search for the band edges over many further k-points) and 73 s (bands at 14 k-points) on 16 vCPUs (Intel Xeon).", "Together these used 5.2 vCPU-hours."]}}